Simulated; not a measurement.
{"formula": "Sr2ZnP2", "space_group": "Ibam", "property": "self-trapping of a carrier as a small polaron", "of": {"carrier": "hole"}, "method": {"name": "r²SCAN+rVV10 supercell at one k-point, searched from several distortions in PBEsol, with the carrier's self-interaction avoided by taking its energy from an orbital of the distorted, neutral cell and its forces from a run with a twentieth of it", "program": "VASP 6.6.1, with our DFT code for the permittivities", "known_error": "In 34 cases in oxides and halides, of which only three were free holes, it agreed with measurement on whether a carrier traps itself."}, "notes": ["A starting distortion around a single atom was calculated for P, and for no other element."], "caution": "The crystal's structure or ground state is in some doubt; see the notes after the results.", "values": {"trapping_energy_eV": 0.0}, "structure": {"cell": {"a": 6.443, "b": 12.456, "c": 6.173}, "sites": [["Sr", "8j", 0.1912, 0.3594, 0], ["Zn", "4a", 0, 0, 0.25], ["P", "8j", 0.2089, 0.1109, 0]], "relaxed_in": "r²SCAN+rVV10", "starting_structure": "a calculated one from the Open Quantum Materials Database"}, "ground_state": {"method": "r²SCAN+rVV10", "program": "our DFT code", "energy_above_hull_meV_per_atom": 0, "magnetic_order": "none"}, "notes_on_the_results": {"notes": ["The supercell has 50 atoms, and its images lie 11.6 Å apart. In that cell, at one mean-value k-point, away from Γ, VASP relaxed one starting distortion with PBEsol, in which it never bound the hole, and then that one with r²SCAN+rVV10. In r²SCAN+rVV10, at that k-point, the undistorted cell's highest filled orbital is 78% on P, 12% on Zn and 10% on Sr, counting only what lies within spheres about the atoms.", "No self-trapped hole was found. From the likeliest starting structure it spread too far to count as localised in both functionals, even when the forces that it exerts on the atoms were artificially increased. So the trapping energy is given as 0. A large polaron, wider than the cell, isn't ruled out.", "The remaining notes are on the crystal's structure and ground state.", "At its size, the gap in r²SCAN+rVV10 is typically 20 to 40% too narrow, by our tests, and can be under half the real one."]}, "run_times": {"this_property": ["Our DFT code, r²SCAN single point, 2 runs (10 atoms): 10 s (36 k-points) and 14 s (147 k-points) on 4 vCPUs (AMD EPYC).", "Our DFT code, r²SCAN single point with band energies, 2 runs (10 atoms, 36 k-points): 8 s (bands at 8 k-points) and 21 s (bands at 63 k-points) on 4 vCPUs (AMD EPYC).", "Our DFT code, r²SCAN DFPT Γ-point phonons, permittivity and Born charges with their ground state (10 atoms, 96 k-points, further k-points of its own for the field's response): 40 s on 16 vCPUs (Intel Xeon).", "pydefect, finite-size charge corrections: 2 s on 4 vCPUs (AMD EPYC)."]}}